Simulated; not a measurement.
{"formula": "PdV4Se8", "space_group": "F-43m", "property": "plasma frequency and Fermi velocity", "method": {"name": "r²SCAN", "program": "The DFT code and BoltzTraP2 26.3.1", "known_error": "In our tests on 28 metals, its plasma frequencies missed the measured ones by 13% in the median and were mostly too high, most of all in the magnets Fe and FeSn, at 1.7 and 2.6 times the measured."}, "notes": ["BoltzTraP2 interpolated the bands from 35 irreducible k-points. The sums over the Fermi surface are at 300 K, without spin–orbit coupling. The plasma frequency is Drude's, unscreened. All electrons are taken to have one mean free path λ, which isn't calculated. Correlations that make electrons heavier are left out.", "These are the figures of the magnetic order that is given, and can change much with that order.", "The remaining notes are on the crystal's structure and ground state.", "Without a U, r²SCAN can turn an insulating sulfide or selenide with moments into a metal, as r²SCAN did GaV₄S₈ in our tests, though most such metals had no gap in HSE06 either.", "r²SCAN can give a metal moments that are too large, or that the real one lacks, and can choose the wrong order."], "values": {"plasma_frequency_eV": 2.12, "rms_fermi_velocity_1e5_m_per_s": 2.4, "resistivity_times_mean_free_path_1e-16_ohm_m2": 30.5, "spin_polarisation_of_current_percent": -44}, "structure": {"cell": {"a": 10.269}, "sites": [["Pd", "4a", 0, 0, 0], ["V", "16e", 0.3905, 0.3905, 0.3905], ["Se", "16e", 0.1381, 0.1381, 0.1381], ["Se", "16e", 0.6281, 0.6281, 0.6281]], "relaxed_in": "r²SCAN", "starting_structure": "a calculated one from the Alexandria database"}, "ground_state": {"method": "r²SCAN", "program": "dft", "energy_above_hull_meV_per_atom": 60, "magnetic_order": "ferromagnetic"}, "notes_on_the_results": {"notes": ["The mean plasma frequency is 1.12 eV for the majority spin and 1.80 eV for the minority spin, which add in squares. In these sums the two spins have 0.40 and 0.22 states per eV and atom, with root-mean-square velocities of 1.59 and 3.39 × 10⁵ m/s. With one relaxation time, the current's spin polarisation is 44%, in favour of the minority spin."]}, "run_times": {"this_property": ["r²SCAN single point with band energies, 3 runs (13 atoms, 8×8×8 k-mesh, spin-polarised): from 17 s (bands at 20 k-points) to 3.3 min (bands at 320 k-points) on 16 vCPUs (Intel Xeon), summing to 4.0 min.", "BoltzTraP2, band interpolation and Boltzmann transport, 2 runs (13 atoms, 9 bands): 4 s (20 irreducible k-points) and 4 s (35 irreducible k-points) on 4 vCPUs (AMD EPYC).", "Together these used 65 vCPU-minutes."]}}